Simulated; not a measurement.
{"material": "amorphous B₀.₅Sc₀.₅O₀.₉₁N₀.₃₉ on GaN", "family": "amorphous insulators on GaN and silicon carbide", "design": {"channel": "GaN", "host": "Sc", "guest": "B", "share": 0.5, "nitrogen": 0.3}, "what": "one periodic stack of amorphous B₀.₅Sc₀.₅O₀.₉₁N₀.₃₉ and GaN(0001), with two interfaces", "formula": "Ga120Sc28B28H18N144O57", "method": "Quenched from the melt with the learned potential PET-MAD, and partly relaxed in r²SCAN with the channel's inner planes held. The barriers use this stack's line-up, HSE06 edges for the channel, and dielectric-dependent PBE0 edges for the vibrating glass. The channel is two mirrored halves, whose backs are capped with hydrogen and face each other across a gap.", "check_against_measurements": {"summary": "Barriers for holes were compared with 18 photoemission values from three groups, mostly of simple oxides on GaN. A change of insulator within one group's values was 0.63 eV off, against 1.03 eV for predicting no change, but among the metal oxides alone it was hardly better than predicting no change. Barriers for electrons failed the same check (1.6 eV off, no better than no change), and oxynitrides, the interface's own dipole and the other properties are unchecked.", "properties": {"barrier for holes": {"bar": "missed, with an error in a change of 0.63 eV, where 0.5 was allowed and predicting no change gives 1.03", "least_change_taken_as_resolved": "0.65 eV"}}, "failed": {"barrier for electrons": "an error in a change of 1.63 eV, against a bar of 0.50 and 1.60 for predicting no change"}}, "known_limit": "Against 12 measured cases on GaN and SiC, ten of this method's conduction edges were within about 0.8 eV, as often high as low. MgO's was about 3 eV too low, and that of an oxide of Al and Ti 1.5 eV too high. So a change in the barrier for electrons between insulators was no better than predicting none.", "caveats": ["By our own rule, a cell is partly crystallised if its cations' strongest Bragg peak is over half a perfect crystal's. Glassy ones have 0.15 to 0.4 of it, and some lie between.", "The hybrid's gaps of these glasses can miss those of real films by about 2 eV either way. Silica's is 9.9 eV against a measured 8.9 (Afanas'ev and Stesmans, 2000), and MgO's barriers on GaN are 2.3 eV for holes and 0.1 for electrons, against a measured 1.2 and 2.8 (Supardan and colleagues, 2019)."], "quench_ps": 13.8, "partly_crystallised": false, "strongest_bragg_peak_of_the_cations": 0.199, "barriers_ev": {"electrons": 2.105, "holes": 0.246}, "r2scan_gap_at_one_k_point_ev": 1.792, "largest_force_left_ev_angstrom": 0.331, "structure_from_learned_potential": {"lattice_angstrom": [[9.567, 5.524, 0.0], [-9.567, 5.524, 0.0], [0.0, 0.0, 45.239]], "sites_fractional": [["Ga", 0.9951, 0.5047, 0.6217], ["Ga", 0.1677, 0.8346, 0.6215], ["Ga", 0.005, 0.9984, 0.6184], ["Ga", 0.1693, 0.3379, 0.6192], ["Ga", 0.3384, 0.6707, 0.6155], ["Ga", 0.3509, 0.1707, 0.6195], ["Ga", 0.5014, 0.5042, 0.6179], ["Ga", 0.6651, 0.8358, 0.6195], ["Ga", 0.5018, 0.9949, 0.6218], ["Ga", 0.6716, 0.3362, 0.6208], ["Ga", 0.8247, 0.6658, 0.6184], ["Ga", 0.8406, 0.1684, 0.6213], ["N", 0.1654, 0.6672, 0.6072], ["N", 0.3367, 0.9984, 0.6063], ["N", 0.1752, 0.1682, 0.608], ["N", 0.3338, 0.4993, 0.6043], ["N", 0.5048, 0.8387, 0.6035], ["N", 0.5065, 0.3396, 0.6052], ["N", 0.6637, 0.6711, 0.6042], ["N", 0.8382, 0.0009, 0.6065], ["N", 0.6699, 0.165, 0.6084], ["N", 0.8325, 0.5036, 0.6052], ["N", 0.9983, 0.8291, 0.606], ["N", 0.0011, 0.339, 0.607], ["Ga", 0.1653, 0.6665, 0.5631], ["Ga", 0.334, 0.9992, 0.563], ["Ga", 0.1684, 0.1671, 0.5631], ["Ga", 0.3336, 0.4995, 0.5616], ["Ga", 0.5015, 0.8351, 0.5615], ["Ga", 0.5012, 0.3343, 0.5623], ["Ga", 0.6662, 0.6675, 0.5618], ["Ga", 0.8334, 0.9999, 0.5628], ["Ga", 0.6667, 0.1659, 0.5638], ["Ga", 0.8331, 0.5002, 0.5625], ["Ga", 0.9999, 0.8322, 0.5626], ["Ga", 0.9997, 0.3344, 0.5632], ["N", 0.0, 0.5, 0.5487], ["N", 0.1667, 0.8333, 0.5487], ["N", 0.0, 0.0, 0.5487], ["N", 0.1667, 0.3333, 0.5487], ["N", 0.3333, 0.6667, 0.5487], ["N", 0.3333, 0.1667, 0.5487], ["N", 0.5, 0.5, 0.5487], ["N", 0.6667, 0.8333, 0.5487], ["N", 0.5, 0.0, 0.5487], ["N", 0.6667, 0.3333, 0.5487], ["N", 0.8333, 0.6667, 0.5487], ["N", 0.8333, 0.1667, 0.5487], ["Ga", 0.0, 0.5, 0.5054], ["Ga", 0.1667, 0.8333, 0.5054], ["Ga", 0.0, 0.0, 0.5054], ["Ga", 0.1667, 0.3333, 0.5054], ["Ga", 0.3333, 0.6667, 0.5054], ["Ga", 0.3333, 0.1667, 0.5054], ["Ga", 0.5, 0.5, 0.5054], ["Ga", 0.6667, 0.8333, 0.5054], ["Ga", 0.5, 0.0, 0.5054], ["Ga", 0.6667, 0.3333, 0.5054], ["Ga", 0.8333, 0.6667, 0.5054], ["Ga", 0.8333, 0.1667, 0.5054], ["N", 0.1667, 0.6667, 0.4912], ["N", 0.3333, 1.0, 0.4912], ["N", 0.1667, 0.1667, 0.4912], ["N", 0.3333, 0.5, 0.4912], ["N", 0.5, 0.8333, 0.4912], ["N", 0.5, 0.3333, 0.4912], ["N", 0.6667, 0.6667, 0.4912], ["N", 0.8333, 1.0, 0.4912], ["N", 0.6667, 0.1667, 0.4912], ["N", 0.8333, 0.5, 0.4912], ["N", 0.0, 0.8333, 0.4912], ["N", 1.0, 0.3333, 0.4912], ["Ga", 0.1667, 0.6667, 0.448], ["Ga", 0.3333, 1.0, 0.448], ["Ga", 0.1667, 0.1667, 0.448], ["Ga", 0.3333, 0.5, 0.448], ["Ga", 0.5, 0.8333, 0.448], ["Ga", 0.5, 0.3333, 0.448], ["Ga", 0.6667, 0.6667, 0.448], ["Ga", 0.8333, 1.0, 0.448], ["Ga", 0.6667, 0.1667, 0.448], ["Ga", 0.8333, 0.5, 0.448], ["Ga", 0.0, 0.8333, 0.448], ["Ga", 1.0, 0.3333, 0.448], ["N", 0.0, 0.5, 0.4338], ["N", 0.1667, 0.8333, 0.4338], ["N", 0.0, 0.0, 0.4338], ["N", 0.1667, 0.3333, 0.4338], ["N", 0.3333, 0.6667, 0.4338], ["N", 0.3333, 0.1667, 0.4338], ["N", 0.5, 0.5, 0.4338], ["N", 0.6667, 0.8333, 0.4338], ["N", 0.5, 0.0, 0.4338], ["N", 0.6667, 0.3333, 0.4338], ["N", 0.8333, 0.6667, 0.4338], ["N", 0.8333, 0.1667, 0.4338], ["Ga", 0.0, 0.5, 0.3906], ["Ga", 0.1667, 0.8333, 0.3906], ["Ga", 0.0, 0.0, 0.3906], ["Ga", 0.1667, 0.3333, 0.3906], ["Ga", 0.3333, 0.6667, 0.3906], ["Ga", 0.3333, 0.1667, 0.3906], ["Ga", 0.5, 0.5, 0.3906], ["Ga", 0.6667, 0.8333, 0.3906], ["Ga", 0.5, 0.0, 0.3906], ["Ga", 0.6667, 0.3333, 0.3906], ["Ga", 0.8333, 0.6667, 0.3906], ["Ga", 0.8333, 0.1667, 0.3906], ["N", 0.1667, 0.6667, 0.3764], ["N", 0.3333, 1.0, 0.3764], ["N", 0.1667, 0.1667, 0.3764], ["N", 0.3333, 0.5, 0.3764], ["N", 0.5, 0.8333, 0.3764], ["N", 0.5, 0.3333, 0.3764], ["N", 0.6667, 0.6667, 0.3764], ["N", 0.8333, 1.0, 0.3764], ["N", 0.6667, 0.1667, 0.3764], ["N", 0.8333, 0.5, 0.3764], ["N", 0.0, 0.8333, 0.3764], ["N", 1.0, 0.3333, 0.3764], ["H", 0.3333, 1.0, 0.3539], ["H", 0.1667, 0.1667, 0.3539], ["H", 0.3333, 0.5, 0.3539], ["H", 0.5, 0.8333, 0.3539], ["H", 0.6667, 0.6667, 0.3539], ["H", 0.6667, 0.1667, 0.3539], ["H", 0.8333, 0.5, 0.3539], ["H", 0.0, 0.8333, 0.3539], ["H", 1.0, 0.3333, 0.3539], ["Ga", 0.9978, 0.4943, 0.0042], ["Ga", 0.1698, 0.839, 0.9974], ["Ga", 0.0008, 0.9995, 0.9988], ["Ga", 0.1665, 0.332, 0.0005], ["Ga", 0.3339, 0.67, 0.0024], ["Ga", 0.3336, 0.1623, 0.9966], ["Ga", 0.5017, 0.5012, 0.0022], ["Ga", 0.6687, 0.8268, 0.001], ["Ga", 0.4992, 0.9949, 0.0013], ["Ga", 0.6646, 0.3341, 0.9997], ["Ga", 0.8308, 0.6625, 0.001], ["Ga", 0.8329, 0.161, 0.9975], ["N", 0.1649, 0.6691, 0.0144], ["N", 0.3339, 0.0006, 0.0146], ["N", 0.169, 0.1653, 0.013], ["N", 0.333, 0.5012, 0.014], ["N", 0.504, 0.8301, 0.0151], ["N", 0.4962, 0.3298, 0.0134], ["N", 0.668, 0.6636, 0.0164], ["N", 0.8334, 0.9971, 0.0137], ["N", 0.6677, 0.1668, 0.0128], ["N", 0.8306, 0.4969, 0.015], ["N", 0.0005, 0.8316, 0.0122], ["N", 0.9972, 0.3247, 0.0148], ["Ga", 0.1667, 0.6684, 0.0577], ["Ga", 0.333, 0.0005, 0.0572], ["Ga", 0.1677, 0.1662, 0.0567], ["Ga", 0.3332, 0.5001, 0.0577], ["Ga", 0.5011, 0.8332, 0.0581], ["Ga", 0.4989, 0.3316, 0.057], ["Ga", 0.6671, 0.6667, 0.0586], ["Ga", 0.8338, 0.0001, 0.057], ["Ga", 0.6674, 0.1669, 0.0568], ["Ga", 0.8321, 0.4995, 0.058], ["Ga", 0.0009, 0.8334, 0.0566], ["Ga", 0.9993, 0.3308, 0.0577], ["N", 0.0, 0.5, 0.0716], ["N", 0.1667, 0.8333, 0.0716], ["N", 0.0, 0.0, 0.0716], ["N", 0.1667, 0.3333, 0.0716], ["N", 0.3333, 0.6667, 0.0716], ["N", 0.3333, 0.1667, 0.0716], ["N", 0.5, 0.5, 0.0716], ["N", 0.6667, 0.8333, 0.0716], ["N", 0.5, 0.0, 0.0716], ["N", 0.6667, 0.3333, 0.0716], ["N", 0.8333, 0.6667, 0.0716], ["N", 0.8333, 0.1667, 0.0716], ["Ga", 0.0, 0.5, 0.1148], ["Ga", 0.1667, 0.8333, 0.1148], ["Ga", 0.0, 0.0, 0.1148], ["Ga", 0.1667, 0.3333, 0.1148], ["Ga", 0.3333, 0.6667, 0.1148], ["Ga", 0.3333, 0.1667, 0.1148], ["Ga", 0.5, 0.5, 0.1148], ["Ga", 0.6667, 0.8333, 0.1148], ["Ga", 0.5, 0.0, 0.1148], ["Ga", 0.6667, 0.3333, 0.1148], ["Ga", 0.8333, 0.6667, 0.1148], ["Ga", 0.8333, 0.1667, 0.1148], ["N", 0.1667, 0.6667, 0.129], ["N", 0.3333, 1.0, 0.129], ["N", 0.1667, 0.1667, 0.129], ["N", 0.3333, 0.5, 0.129], ["N", 0.5, 0.8333, 0.129], ["N", 0.5, 0.3333, 0.129], ["N", 0.6667, 0.6667, 0.129], ["N", 0.8333, 1.0, 0.129], ["N", 0.6667, 0.1667, 0.129], ["N", 0.8333, 0.5, 0.129], ["N", 0.0, 0.8333, 0.129], ["N", 1.0, 0.3333, 0.129], ["Ga", 0.1667, 0.6667, 0.1722], ["Ga", 0.3333, 1.0, 0.1722], ["Ga", 0.1667, 0.1667, 0.1722], ["Ga", 0.3333, 0.5, 0.1722], ["Ga", 0.5, 0.8333, 0.1722], ["Ga", 0.5, 0.3333, 0.1722], ["Ga", 0.6667, 0.6667, 0.1722], ["Ga", 0.8333, 1.0, 0.1722], ["Ga", 0.6667, 0.1667, 0.1722], ["Ga", 0.8333, 0.5, 0.1722], ["Ga", 0.0, 0.8333, 0.1722], ["Ga", 1.0, 0.3333, 0.1722], ["N", 0.0, 0.5, 0.1864], ["N", 0.1667, 0.8333, 0.1864], ["N", 0.0, 0.0, 0.1864], ["N", 0.1667, 0.3333, 0.1864], ["N", 0.3333, 0.6667, 0.1864], ["N", 0.3333, 0.1667, 0.1864], ["N", 0.5, 0.5, 0.1864], ["N", 0.6667, 0.8333, 0.1864], ["N", 0.5, 0.0, 0.1864], ["N", 0.6667, 0.3333, 0.1864], ["N", 0.8333, 0.6667, 0.1864], ["N", 0.8333, 0.1667, 0.1864], ["Ga", 0.0, 0.5, 0.2296], ["Ga", 0.1667, 0.8333, 0.2296], ["Ga", 0.0, 0.0, 0.2296], ["Ga", 0.1667, 0.3333, 0.2296], ["Ga", 0.3333, 0.6667, 0.2296], ["Ga", 0.3333, 0.1667, 0.2296], ["Ga", 0.5, 0.5, 0.2296], ["Ga", 0.6667, 0.8333, 0.2296], ["Ga", 0.5, 0.0, 0.2296], ["Ga", 0.6667, 0.3333, 0.2296], ["Ga", 0.8333, 0.6667, 0.2296], ["Ga", 0.8333, 0.1667, 0.2296], ["N", 0.1667, 0.6667, 0.2438], ["N", 0.3333, 1.0, 0.2438], ["N", 0.1667, 0.1667, 0.2438], ["N", 0.3333, 0.5, 0.2438], ["N", 0.5, 0.8333, 0.2438], ["N", 0.5, 0.3333, 0.2438], ["N", 0.6667, 0.6667, 0.2438], ["N", 0.8333, 1.0, 0.2438], ["N", 0.6667, 0.1667, 0.2438], ["N", 0.8333, 0.5, 0.2438], ["N", 0.0, 0.8333, 0.2438], ["N", 1.0, 0.3333, 0.2438], ["H", 0.3333, 1.0, 0.2663], ["H", 0.1667, 0.1667, 0.2663], ["H", 0.3333, 0.5, 0.2663], ["H", 0.5, 0.8333, 0.2663], ["H", 0.6667, 0.6667, 0.2663], ["H", 0.6667, 0.1667, 0.2663], ["H", 0.8333, 0.5, 0.2663], ["H", 0.0, 0.8333, 0.2663], ["H", 1.0, 0.3333, 0.2663], ["Sc", 0.0461, 0.6662, 0.7068], ["Sc", 0.8913, 0.6096, 0.8461], ["B", 0.4432, 0.9864, 0.8927], ["O", 0.1185, 0.144, 0.7761], ["Sc", 0.2748, 0.5213, 0.8205], ["O", 0.2997, 0.3444, 0.709], ["O", 0.6457, 0.8428, 0.6611], ["O", 0.5138, 0.5192, 0.6599], ["O", 0.6727, 0.3899, 0.7783], ["Sc", 0.3441, 0.9078, 0.7654], ["N", 0.0131, 0.7011, 0.8055], ["Sc", 0.7351, 0.2669, 0.8781], ["Sc", 0.8676, 0.9603, 0.8021], ["O", 0.3841, 0.731, 0.7503], ["O", 0.3147, 0.8576, 0.7182], ["O", 0.7707, 0.1385, 0.8528], ["O", 0.7925, 0.628, 0.9601], ["N", 0.4799, 0.9582, 0.9599], ["Sc", 0.8331, 0.9497, 0.9337], ["N", 0.3425, 0.0064, 0.9089], ["O", 0.5895, 0.0618, 0.9001], ["B", 0.3423, 0.8425, 0.9568], ["Sc", 0.193, 0.2205, 0.8196], ["B", 0.3416, 0.7373, 0.717], ["N", 0.8012, 0.1218, 0.9555], ["B", 0.5227, 0.0646, 0.8043], ["O", 0.0151, 0.977, 0.661], ["Sc", 0.0959, 0.5618, 0.8772], ["O", 0.5354, 0.5278, 0.9617], ["N", 0.5068, 0.3063, 0.7041], ["Sc", 0.1509, 0.1863, 0.9333], ["Sc", 0.4885, 0.3631, 0.9318], ["Sc", 0.6555, 0.4557, 0.7319], ["N", 0.3378, 0.1561, 0.9529], ["O", 0.394, 0.3836, 0.7967], ["O", 0.9722, 0.1789, 0.9167], ["Sc", 0.1112, 0.8286, 0.9078], ["O", 0.8955, 0.1585, 0.6602], ["O", 0.7665, 0.8676, 0.7306], ["O", 0.6399, 0.8484, 0.7776], ["N", 0.2052, 0.5997, 0.7087], ["O", 0.23, 0.0042, 0.7648], ["O", 0.0913, 0.3356, 0.8099], ["N", 0.4765, 0.6281, 0.8024], ["O", 0.119, 0.0345, 0.8941], ["B", 0.8513, 0.3025, 0.722], ["B", 0.3578, 0.26, 0.7051], ["N", 0.6875, 0.366, 0.6621], ["O", 0.6561, 0.6385, 0.9193], ["B", 0.4739, 0.5169, 0.7848], ["N", 0.0855, 0.7499, 0.8664], ["O", 0.8754, 0.7913, 0.8289], ["B", 0.1166, 0.0129, 0.7726], ["O", 0.7693, 0.6741, 0.6586], ["Sc", 0.0331, 0.2845, 0.7657], ["B", 0.1319, 0.488, 0.7304], ["Sc", 0.3466, 0.9906, 0.6841], ["O", 0.2516, 0.6406, 0.8473], ["B", 0.7663, 0.3483, 0.77], ["Sc", 0.5667, 0.7168, 0.7369], ["O", 0.3821, 0.9719, 0.8098], ["B", 0.96, 0.7939, 0.8041], ["O", 0.6532, 0.4645, 0.8467], ["B", 0.5782, 0.7712, 0.8041], ["O", 0.0075, 0.0109, 0.9577], ["O", 0.421, 0.9078, 0.868], ["O", 0.6601, 0.3343, 0.9573], ["O", 0.1885, 0.3532, 0.6597], ["B", 0.8195, 0.4674, 0.6749], ["B", 0.0609, 0.8864, 0.674], ["Sc", 0.5292, 0.3201, 0.8165], ["B", 0.6676, 0.6478, 0.9515], ["O", 0.6433, 0.8515, 0.8282], ["N", 0.824, 0.0735, 0.7624], ["B", 0.5507, 0.2871, 0.6751], ["N", 0.163, 0.8568, 0.6631], ["O", 0.7781, 0.9277, 0.889], ["Sc", 0.3316, 0.1673, 0.8812], ["B", 0.2669, 0.6321, 0.7665], ["N", 0.915, 0.0792, 0.708], ["B", 0.7805, 0.6657, 0.906], ["O", 0.0323, 0.6578, 0.7512], ["O", 0.4482, 0.1772, 0.6566], ["O", 0.7593, 0.3272, 0.7394], ["N", 0.7843, 0.5532, 0.8916], ["N", 0.217, 0.696, 0.7872], ["Sc", 0.6372, 0.9483, 0.8656], ["B", 0.264, 0.3986, 0.8863], ["Sc", 0.3282, 0.5253, 0.6841], ["O", 0.3123, 0.7013, 0.9604], ["Sc", 0.2346, 0.8006, 0.8331], ["Sc", 0.163, 0.5172, 0.9414], ["O", 0.5455, 0.539, 0.7582], ["B", 0.6552, 0.4434, 0.8773], ["N", 0.4704, 0.7561, 0.7018], ["N", 0.2282, 0.8761, 0.9545], ["N", 0.3156, 0.326, 0.9046], ["O", 0.2578, 0.1225, 0.6977], ["O", 0.8651, 0.3369, 0.7854], ["O", 0.9508, 0.5215, 0.6617], ["Sc", 0.8178, 0.8524, 0.6883], ["B", 0.3157, 0.0232, 0.9411], ["Sc", 0.9465, 0.9348, 0.8689], ["O", 0.829, 0.5228, 0.7028], ["O", 0.9998, 0.0733, 0.8351], ["O", 0.6944, 0.7876, 0.9611], ["O", 0.2593, 0.3891, 0.8554], ["N", 0.9843, 0.8961, 0.7823], ["O", 0.8362, 0.2971, 0.9179], ["B", 0.6407, 0.6001, 0.6731], ["O", 0.1765, 0.3523, 0.9596], ["B", 0.8582, 0.1468, 0.689], ["O", 0.4789, 0.9327, 0.6624], ["Sc", 0.6268, 0.1389, 0.9428], ["Sc", 0.9019, 0.2938, 0.8261], ["B", 0.8811, 0.2073, 0.9308], ["Sc", 0.1135, 0.1841, 0.6864], ["Sc", 0.8558, 0.4939, 0.9373], ["O", 0.6487, 0.6288, 0.7032], ["O", 0.7802, 0.201, 0.7008], ["O", 0.3884, 0.6822, 0.6541], ["N", 0.1994, 0.4889, 0.7586], ["B", 0.6774, 0.9995, 0.7722], ["O", 0.9883, 0.825, 0.6994], ["N", 0.565, 0.3125, 0.8916], ["O", 0.8994, 0.7958, 0.9091], ["B", 0.4986, 0.8077, 0.6702], ["N", 0.9113, 0.4308, 0.8551], ["O", 0.9852, 0.4693, 0.964], ["O", 0.207, 0.4754, 0.8996], ["B", 0.0771, 0.6768, 0.7799], ["O", 0.5939, 0.1817, 0.8213], ["O", 0.0632, 0.6138, 0.9183], ["N", 0.9966, 0.3668, 0.726], ["N", 0.5726, 0.0312, 0.7776], ["B", 0.8387, 0.0107, 0.7351], ["O", 0.3387, 0.1862, 0.8376]]}, "structure_after_r2scan": {"lattice_angstrom": [[9.567, 5.524, 0.0], [-9.567, 5.524, 0.0], [0.0, 0.0, 45.239]], "sites_fractional": [["Ga", 0.9944, 0.5042, 0.6219], ["Ga", 0.1674, 0.8358, 0.6223], ["Ga", 0.0043, 0.9987, 0.6196], ["Ga", 0.1688, 0.3376, 0.6201], ["Ga", 0.338, 0.6708, 0.6164], ["Ga", 0.35, 0.1709, 0.6202], ["Ga", 0.5011, 0.5042, 0.6186], ["Ga", 0.6647, 0.8359, 0.6199], ["Ga", 0.5011, 0.9947, 0.6224], ["Ga", 0.6704, 0.3354, 0.621], ["Ga", 0.8242, 0.666, 0.619], ["Ga", 0.8395, 0.1678, 0.622], ["N", 0.1652, 0.6676, 0.6075], ["N", 0.3368, 0.9991, 0.6065], ["N", 0.1745, 0.1684, 0.6081], ["N", 0.3334, 0.4997, 0.6047], ["N", 0.5039, 0.8383, 0.6038], ["N", 0.5059, 0.3396, 0.6054], ["N", 0.6632, 0.6711, 0.6043], ["N", 0.838, 0.0012, 0.6067], ["N", 0.6694, 0.1645, 0.6084], ["N", 0.8319, 0.5036, 0.6053], ["N", 0.9978, 0.8297, 0.6063], ["N", 0.0006, 0.3384, 0.6073], ["Ga", 0.1653, 0.6667, 0.5635], ["Ga", 0.3341, 0.9994, 0.5634], ["Ga", 0.1683, 0.1671, 0.5636], ["Ga", 0.3335, 0.4996, 0.5622], ["Ga", 0.5014, 0.8351, 0.5619], ["Ga", 0.5011, 0.3343, 0.5626], ["Ga", 0.6662, 0.6676, 0.5621], ["Ga", 0.8336, 0.0, 0.5633], ["Ga", 0.6667, 0.1656, 0.5641], ["Ga", 0.833, 0.5004, 0.5627], ["Ga", 0.9998, 0.8324, 0.5631], ["Ga", 0.9997, 0.3344, 0.5636], ["N", 0.0, 0.5, 0.5487], ["N", 0.1667, 0.8333, 0.5487], ["N", 0.0, 0.0, 0.5487], ["N", 0.1667, 0.3333, 0.5487], ["N", 0.3333, 0.6667, 0.5487], ["N", 0.3333, 0.1667, 0.5487], ["N", 0.5, 0.5, 0.5487], ["N", 0.6667, 0.8333, 0.5487], ["N", 0.5, 0.0, 0.5487], ["N", 0.6667, 0.3333, 0.5487], ["N", 0.8333, 0.6667, 0.5487], ["N", 0.8333, 0.1667, 0.5487], ["Ga", 0.0, 0.5, 0.5054], ["Ga", 0.1667, 0.8333, 0.5054], ["Ga", 0.0, 0.0, 0.5054], ["Ga", 0.1667, 0.3333, 0.5054], ["Ga", 0.3333, 0.6667, 0.5054], ["Ga", 0.3333, 0.1667, 0.5054], ["Ga", 0.5, 0.5, 0.5054], ["Ga", 0.6667, 0.8333, 0.5054], ["Ga", 0.5, 0.0, 0.5054], ["Ga", 0.6667, 0.3333, 0.5054], ["Ga", 0.8333, 0.6667, 0.5054], ["Ga", 0.8333, 0.1667, 0.5054], ["N", 0.1667, 0.6667, 0.4912], ["N", 0.3333, 1.0, 0.4912], ["N", 0.1667, 0.1667, 0.4912], ["N", 0.3333, 0.5, 0.4912], ["N", 0.5, 0.8333, 0.4912], ["N", 0.5, 0.3333, 0.4912], ["N", 0.6667, 0.6667, 0.4912], ["N", 0.8333, 1.0, 0.4912], ["N", 0.6667, 0.1667, 0.4912], ["N", 0.8333, 0.5, 0.4912], ["N", 0.0, 0.8333, 0.4912], ["N", 1.0, 0.3333, 0.4912], ["Ga", 0.1667, 0.6667, 0.448], ["Ga", 0.3333, 1.0, 0.448], ["Ga", 0.1667, 0.1667, 0.448], ["Ga", 0.3333, 0.5, 0.448], ["Ga", 0.5, 0.8333, 0.448], ["Ga", 0.5, 0.3333, 0.448], ["Ga", 0.6667, 0.6667, 0.448], ["Ga", 0.8333, 1.0, 0.448], ["Ga", 0.6667, 0.1667, 0.448], ["Ga", 0.8333, 0.5, 0.448], ["Ga", 0.0, 0.8333, 0.448], ["Ga", 1.0, 0.3333, 0.448], ["N", 0.0, 0.5, 0.4338], ["N", 0.1667, 0.8333, 0.4338], ["N", 0.0, 0.0, 0.4338], ["N", 0.1667, 0.3333, 0.4338], ["N", 0.3333, 0.6667, 0.4338], ["N", 0.3333, 0.1667, 0.4338], ["N", 0.5, 0.5, 0.4338], ["N", 0.6667, 0.8333, 0.4338], ["N", 0.5, 0.0, 0.4338], ["N", 0.6667, 0.3333, 0.4338], ["N", 0.8333, 0.6667, 0.4338], ["N", 0.8333, 0.1667, 0.4338], ["Ga", 0.0, 0.5, 0.3906], ["Ga", 0.1667, 0.8333, 0.3906], ["Ga", 0.0, 0.0, 0.3906], ["Ga", 0.1667, 0.3333, 0.3906], ["Ga", 0.3333, 0.6667, 0.3906], ["Ga", 0.3333, 0.1667, 0.3906], ["Ga", 0.5, 0.5, 0.3906], ["Ga", 0.6667, 0.8333, 0.3906], ["Ga", 0.5, 0.0, 0.3906], ["Ga", 0.6667, 0.3333, 0.3906], ["Ga", 0.8333, 0.6667, 0.3906], ["Ga", 0.8333, 0.1667, 0.3906], ["N", 0.1667, 0.6667, 0.3764], ["N", 0.3333, 1.0, 0.3764], ["N", 0.1667, 0.1667, 0.3764], ["N", 0.3333, 0.5, 0.3764], ["N", 0.5, 0.8333, 0.3764], ["N", 0.5, 0.3333, 0.3764], ["N", 0.6667, 0.6667, 0.3764], ["N", 0.8333, 1.0, 0.3764], ["N", 0.6667, 0.1667, 0.3764], ["N", 0.8333, 0.5, 0.3764], ["N", 0.0, 0.8333, 0.3764], ["N", 1.0, 0.3333, 0.3764], ["H", 0.3333, 1.0, 0.3539], ["H", 0.1667, 0.1667, 0.3539], ["H", 0.3333, 0.5, 0.3539], ["H", 0.5, 0.8333, 0.3539], ["H", 0.6667, 0.6667, 0.3539], ["H", 0.6667, 0.1667, 0.3539], ["H", 0.8333, 0.5, 0.3539], ["H", 0.0, 0.8333, 0.3539], ["H", 1.0, 0.3333, 0.3539], ["Ga", 0.9953, 0.4946, 0.0033], ["Ga", 0.1688, 0.8383, 0.9968], ["Ga", 0.9993, 0.0009, 0.9987], ["Ga", 0.1647, 0.3332, 0.0005], ["Ga", 0.3333, 0.6705, 0.002], ["Ga", 0.3313, 0.1608, 0.9965], ["Ga", 0.5023, 0.5033, 0.0019], ["Ga", 0.6679, 0.8273, 0.0019], ["Ga", 0.4988, 0.996, 0.0003], ["Ga", 0.6638, 0.334, 0.9997], ["Ga", 0.8308, 0.6633, 0.0003], ["Ga", 0.8298, 0.1626, 0.9966], ["N", 0.1637, 0.6685, 0.0141], ["N", 0.3326, 0.9995, 0.0144], ["N", 0.168, 0.1663, 0.0131], ["N", 0.3331, 0.5024, 0.0139], ["N", 0.5028, 0.831, 0.015], ["N", 0.4949, 0.3304, 0.0131], ["N", 0.6685, 0.664, 0.0167], ["N", 0.8324, 0.9994, 0.0136], ["N", 0.6658, 0.1666, 0.013], ["N", 0.8294, 0.4976, 0.015], ["N", 0.0002, 0.8328, 0.0121], ["N", 0.9952, 0.3257, 0.0146], ["Ga", 0.1663, 0.6682, 0.0573], ["Ga", 0.3329, 0.0004, 0.0569], ["Ga", 0.1675, 0.1664, 0.0565], ["Ga", 0.3332, 0.5003, 0.0575], ["Ga", 0.5008, 0.8335, 0.0579], ["Ga", 0.4986, 0.3317, 0.0567], ["Ga", 0.6672, 0.6665, 0.0586], ["Ga", 0.8339, 0.0009, 0.0568], ["Ga", 0.6671, 0.1667, 0.0566], ["Ga", 0.832, 0.4997, 0.0578], ["Ga", 0.0007, 0.8335, 0.0563], ["Ga", 0.9987, 0.3309, 0.0574], ["N", 0.0, 0.5, 0.0716], ["N", 0.1667, 0.8333, 0.0716], ["N", 0.0, 0.0, 0.0716], ["N", 0.1667, 0.3333, 0.0716], ["N", 0.3333, 0.6667, 0.0716], ["N", 0.3333, 0.1667, 0.0716], ["N", 0.5, 0.5, 0.0716], ["N", 0.6667, 0.8333, 0.0716], ["N", 0.5, 0.0, 0.0716], ["N", 0.6667, 0.3333, 0.0716], ["N", 0.8333, 0.6667, 0.0716], ["N", 0.8333, 0.1667, 0.0716], ["Ga", 0.0, 0.5, 0.1148], ["Ga", 0.1667, 0.8333, 0.1148], ["Ga", 0.0, 0.0, 0.1148], ["Ga", 0.1667, 0.3333, 0.1148], ["Ga", 0.3333, 0.6667, 0.1148], ["Ga", 0.3333, 0.1667, 0.1148], ["Ga", 0.5, 0.5, 0.1148], ["Ga", 0.6667, 0.8333, 0.1148], ["Ga", 0.5, 0.0, 0.1148], ["Ga", 0.6667, 0.3333, 0.1148], ["Ga", 0.8333, 0.6667, 0.1148], ["Ga", 0.8333, 0.1667, 0.1148], ["N", 0.1667, 0.6667, 0.129], ["N", 0.3333, 1.0, 0.129], ["N", 0.1667, 0.1667, 0.129], ["N", 0.3333, 0.5, 0.129], ["N", 0.5, 0.8333, 0.129], ["N", 0.5, 0.3333, 0.129], ["N", 0.6667, 0.6667, 0.129], ["N", 0.8333, 1.0, 0.129], ["N", 0.6667, 0.1667, 0.129], ["N", 0.8333, 0.5, 0.129], ["N", 0.0, 0.8333, 0.129], ["N", 1.0, 0.3333, 0.129], ["Ga", 0.1667, 0.6667, 0.1722], ["Ga", 0.3333, 1.0, 0.1722], ["Ga", 0.1667, 0.1667, 0.1722], ["Ga", 0.3333, 0.5, 0.1722], ["Ga", 0.5, 0.8333, 0.1722], ["Ga", 0.5, 0.3333, 0.1722], ["Ga", 0.6667, 0.6667, 0.1722], ["Ga", 0.8333, 1.0, 0.1722], ["Ga", 0.6667, 0.1667, 0.1722], ["Ga", 0.8333, 0.5, 0.1722], ["Ga", 0.0, 0.8333, 0.1722], ["Ga", 1.0, 0.3333, 0.1722], ["N", 0.0, 0.5, 0.1864], ["N", 0.1667, 0.8333, 0.1864], ["N", 0.0, 0.0, 0.1864], ["N", 0.1667, 0.3333, 0.1864], ["N", 0.3333, 0.6667, 0.1864], ["N", 0.3333, 0.1667, 0.1864], ["N", 0.5, 0.5, 0.1864], ["N", 0.6667, 0.8333, 0.1864], ["N", 0.5, 0.0, 0.1864], ["N", 0.6667, 0.3333, 0.1864], ["N", 0.8333, 0.6667, 0.1864], ["N", 0.8333, 0.1667, 0.1864], ["Ga", 0.0, 0.5, 0.2296], ["Ga", 0.1667, 0.8333, 0.2296], ["Ga", 0.0, 0.0, 0.2296], ["Ga", 0.1667, 0.3333, 0.2296], ["Ga", 0.3333, 0.6667, 0.2296], ["Ga", 0.3333, 0.1667, 0.2296], ["Ga", 0.5, 0.5, 0.2296], ["Ga", 0.6667, 0.8333, 0.2296], ["Ga", 0.5, 0.0, 0.2296], ["Ga", 0.6667, 0.3333, 0.2296], ["Ga", 0.8333, 0.6667, 0.2296], ["Ga", 0.8333, 0.1667, 0.2296], ["N", 0.1667, 0.6667, 0.2438], ["N", 0.3333, 1.0, 0.2438], ["N", 0.1667, 0.1667, 0.2438], ["N", 0.3333, 0.5, 0.2438], ["N", 0.5, 0.8333, 0.2438], ["N", 0.5, 0.3333, 0.2438], ["N", 0.6667, 0.6667, 0.2438], ["N", 0.8333, 1.0, 0.2438], ["N", 0.6667, 0.1667, 0.2438], ["N", 0.8333, 0.5, 0.2438], ["N", 0.0, 0.8333, 0.2438], ["N", 1.0, 0.3333, 0.2438], ["H", 0.3333, 1.0, 0.2663], ["H", 0.1667, 0.1667, 0.2663], ["H", 0.3333, 0.5, 0.2663], ["H", 0.5, 0.8333, 0.2663], ["H", 0.6667, 0.6667, 0.2663], ["H", 0.6667, 0.1667, 0.2663], ["H", 0.8333, 0.5, 0.2663], ["H", 0.0, 0.8333, 0.2663], ["H", 1.0, 0.3333, 0.2663], ["Sc", 0.043, 0.6662, 0.7063], ["Sc", 0.8897, 0.602, 0.845], ["B", 0.4257, 0.9803, 0.8913], ["O", 0.1445, 0.1659, 0.7679], ["Sc", 0.2982, 0.4987, 0.823], ["O", 0.3093, 0.3553, 0.7101], ["O", 0.6459, 0.844, 0.6611], ["O", 0.514, 0.5206, 0.6601], ["O", 0.6762, 0.375, 0.781], ["Sc", 0.3595, 0.9223, 0.7647], ["N", 0.9978, 0.7042, 0.8037], ["Sc", 0.7132, 0.262, 0.8707], ["Sc", 0.8541, 0.9485, 0.8048], ["O", 0.3911, 0.7369, 0.7517], ["O", 0.3268, 0.8669, 0.7188], ["O", 0.7632, 0.1288, 0.8535], ["O", 0.795, 0.6321, 0.9595], ["N", 0.4781, 0.9599, 0.9591], ["Sc", 0.8209, 0.9566, 0.9358], ["N", 0.3259, 0.003, 0.9074], ["O", 0.5724, 0.0615, 0.8975], ["B", 0.3405, 0.8436, 0.9564], ["Sc", 0.1689, 0.1776, 0.815], ["B", 0.3484, 0.7443, 0.7181], ["N", 0.7945, 0.1291, 0.9547], ["B", 0.5305, 0.0672, 0.8076], ["O", 0.0134, 0.9782, 0.6615], ["Sc", 0.1005, 0.5549, 0.8748], ["O", 0.5398, 0.5332, 0.9615], ["N", 0.5094, 0.305, 0.705], ["Sc", 0.1429, 0.19, 0.9331], ["Sc", 0.486, 0.3609, 0.9342], ["Sc", 0.6656, 0.4483, 0.7342], ["N", 0.333, 0.1522, 0.9532], ["O", 0.4052, 0.3876, 0.7967], ["O", 0.9686, 0.19, 0.9162], ["Sc", 0.1062, 0.8131, 0.9055], ["O", 0.8917, 0.1603, 0.6609], ["O", 0.7747, 0.8627, 0.7339], ["O", 0.6448, 0.8575, 0.7797], ["N", 0.21, 0.6083, 0.7099], ["O", 0.2439, 0.0139, 0.7603], ["O", 0.1136, 0.3292, 0.81], ["N", 0.4885, 0.63, 0.8013], ["O", 0.1177, 0.0637, 0.8918], ["B", 0.8634, 0.3041, 0.723], ["B", 0.3614, 0.2654, 0.7058], ["N", 0.6869, 0.3639, 0.6621], ["O", 0.6667, 0.6575, 0.9194], ["B", 0.4881, 0.5195, 0.7845], ["N", 0.0892, 0.7364, 0.8645], ["O", 0.896, 0.8148, 0.8333], ["B", 0.1443, 0.0382, 0.7709], ["O", 0.7706, 0.674, 0.6588], ["Sc", 0.0441, 0.2927, 0.7663], ["B", 0.1369, 0.4942, 0.7312], ["Sc", 0.3484, 0.9953, 0.6852], ["O", 0.245, 0.6224, 0.8415], ["B", 0.7765, 0.3398, 0.7733], ["Sc", 0.5701, 0.7173, 0.7386], ["O", 0.3892, 0.9716, 0.8099], ["B", 0.9893, 0.824, 0.8095], ["O", 0.6574, 0.4493, 0.8477], ["B", 0.5815, 0.7727, 0.805], ["O", 0.0003, 0.0165, 0.958], ["O", 0.4033, 0.8911, 0.8683], ["O", 0.6575, 0.3332, 0.9578], ["O", 0.1904, 0.3554, 0.6605], ["B", 0.8185, 0.4637, 0.6749], ["B", 0.0616, 0.8909, 0.6745], ["Sc", 0.5261, 0.3149, 0.8168], ["B", 0.6725, 0.6542, 0.9513], ["O", 0.6429, 0.8444, 0.8304], ["N", 0.8364, 0.0761, 0.7636], ["B", 0.551, 0.2872, 0.6757], ["N", 0.1645, 0.8612, 0.6636], ["O", 0.7661, 0.9318, 0.8921], ["Sc", 0.3287, 0.1851, 0.8806], ["B", 0.2637, 0.6468, 0.7669], ["N", 0.9047, 0.0685, 0.7079], ["B", 0.7865, 0.6777, 0.9051], ["O", 0.0097, 0.6566, 0.7499], ["O", 0.4459, 0.1787, 0.6571], ["O", 0.78, 0.3344, 0.7422], ["N", 0.7837, 0.5621, 0.891], ["N", 0.2111, 0.7225, 0.7828], ["Sc", 0.6254, 0.9436, 0.8671], ["B", 0.2782, 0.4095, 0.8899], ["Sc", 0.3304, 0.5305, 0.6851], ["O", 0.3109, 0.7022, 0.9605], ["Sc", 0.2376, 0.7926, 0.8313], ["Sc", 0.1593, 0.5202, 0.941], ["O", 0.5636, 0.5407, 0.7585], ["B", 0.654, 0.4466, 0.8793], ["N", 0.4765, 0.7607, 0.7028], ["N", 0.224, 0.873, 0.954], ["N", 0.3192, 0.3347, 0.9094], ["O", 0.2569, 0.1309, 0.6978], ["O", 0.8741, 0.3268, 0.7891], ["O", 0.9505, 0.5206, 0.6616], ["Sc", 0.8165, 0.8501, 0.6897], ["B", 0.3054, 0.0204, 0.9401], ["Sc", 0.9386, 0.956, 0.8713], ["O", 0.8276, 0.517, 0.7029], ["O", 0.9662, 0.0895, 0.8346], ["O", 0.6947, 0.7917, 0.9625], ["O", 0.2866, 0.3937, 0.8598], ["N", 0.0439, 0.9564, 0.7943], ["O", 0.8186, 0.2933, 0.9155], ["B", 0.6412, 0.6019, 0.6734], ["O", 0.1692, 0.3554, 0.9601], ["B", 0.8525, 0.1419, 0.6898], ["O", 0.4792, 0.9355, 0.6629], ["Sc", 0.6174, 0.1421, 0.9397], ["Sc", 0.9221, 0.2754, 0.8292], ["B", 0.872, 0.2139, 0.9293], ["Sc", 0.1137, 0.1968, 0.6898], ["Sc", 0.8498, 0.4869, 0.9346], ["O", 0.6503, 0.6341, 0.7031], ["O", 0.7815, 0.2008, 0.7029], ["O", 0.3874, 0.6847, 0.655], ["N", 0.1926, 0.5017, 0.7607], ["B", 0.6913, 0.0122, 0.7742], ["O", 0.9903, 0.828, 0.6999], ["N", 0.5609, 0.319, 0.894], ["O", 0.9092, 0.8068, 0.9062], ["B", 0.501, 0.8101, 0.6711], ["N", 0.9119, 0.4219, 0.8542], ["O", 0.9784, 0.4714, 0.9633], ["O", 0.2186, 0.4879, 0.9003], ["B", 0.0664, 0.6892, 0.7775], ["O", 0.5865, 0.1765, 0.8278], ["O", 0.059, 0.607, 0.9165], ["N", 0.0102, 0.3633, 0.7239], ["N", 0.597, 0.0547, 0.7813], ["B", 0.8424, 0.0074, 0.7365], ["O", 0.3302, 0.1814, 0.8364]]}, "definitions": "The barrier for holes is the channel's valence edge less the insulator's, and that for electrons is the insulator's conduction edge less the channel's. By our own rule, the glass's valence edge passes over one filled level for every 20 anions, which in oxides usually puts it 0.2 to 0.7 eV under the highest, and with nitrogen can put it further. Its conduction edge passes over up to as many empty levels that are spread over fewer than ten atoms.", "run_times": ["r²SCAN and HSE06 on the channel's crystal (4 atoms): 11 s on 16 vCPUs (Intel Xeon).", "melt, quench and vibrations of the glass with PET-MAD, 6 runs (120 atoms): 2,252 to 2,642 s each on 4 vCPUs (AMD EPYC).", "r²SCAN relaxation of the glass in the DFT code, 6 runs (120 atoms): 533 to 1,695 s each on 16 vCPUs (AMD EPYC, Intel Xeon).", "levels of the glass in the DFT code, once with HSE06 and twice with dielectric-dependent PBE0, 6 runs (120 atoms): 348 to 788 s each on 16 vCPUs (Intel Xeon).", "melt and quench of the insulator on the channel with PET-MAD, 10 runs (305 atoms): 842 to 1,966 s each on 16 vCPUs (AMD EPYC, Intel Xeon).", "r²SCAN relaxation of the stack in the DFT code, 10 runs (395 atoms): 420 to 1,782 s each on 16 vCPUs (Intel Xeon)."]}